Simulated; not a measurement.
{"formula": "Sr2AlSn3", "space_group": "Cm", "property": "plasma frequency and Fermi velocity", "method": {"name": "r²SCAN", "program": "The DFT code and BoltzTraP2 26.3.1", "known_error": "In our tests on 28 metals, its plasma frequencies missed the measured ones by 13% in the median and were mostly too high, most of all in the magnets Fe and FeSn, at 1.7 and 2.6 times the measured."}, "notes": ["BoltzTraP2 interpolated the bands from 852 irreducible k-points. The sums over the Fermi surface are at 300 K, without spin–orbit coupling. The plasma frequency is Drude's, unscreened. All electrons are taken to have one mean free path λ, which isn't calculated. Correlations that make electrons heavier are left out."], "caution": "The crystal's structure or ground state is in some doubt; see the notes after the results.", "structure": {"cell": {"a": 12.228, "b": 4.647, "c": 7.895, "beta": 127.83}, "sites": [["Sr", "2a", 0, 0, 0], ["Sr", "2a", 0.1261, 0, 0.6387], ["Al", "2a", 0.4036, 0, 0.2351], ["Sn", "2a", 0.3974, 0, 0.5977], ["Sn", "2a", 0.6987, 0, 0.4009], ["Sn", "2a", 0.7437, 0, 0.0532]], "relaxed_in": "r²SCAN", "starting_structure": "a calculated one from the Alexandria database"}, "values": {"plasma_frequency_eV": 3.2, "rms_fermi_velocity_1e5_m_per_s": 5.26, "resistivity_times_mean_free_path_1e-16_ohm_m2": 27.2, "lowest_plasma_frequency_eV": 2.7, "highest_plasma_frequency_eV": 3.89, "resistivity_times_mean_free_path_along_best_axis_1e-16_ohm_m2": 20.0, "resistivity_times_mean_free_path_along_worst_axis_1e-16_ohm_m2": 35.9}, "ground_state": {"method": "r²SCAN", "program": "dft", "energy_above_hull_meV_per_atom": 93, "magnetic_order": "none"}, "notes_on_the_results": {"notes": ["The plasma frequency is 3.89 eV at 10° from c, 2.88 along b and 2.70 at 10° from the normal to the bc plane, with a root mean square of 3.20. On their own k-mesh, these sums have 0.42 states per eV and atom at the Fermi level.", "The resistivity times λ is 20.0 × 10⁻¹⁶ Ω m² at 11° from c, 30.7 along b and 35.9 at 11° from the normal to the bc plane, with a harmonic mean of 27.2.", "The remaining notes are on the crystal's structure and ground state.", "Started from a learned potential's guess instead, DFT relaxes the crystal into another form, with space group Cm and 30.40 Å³ per atom, which is 27 meV per atom lower, and which the energy above the hull doesn't count."]}, "run_times": {"this_property": ["r²SCAN single point with band energies, 5 runs (6 atoms, 288 k-points): from 10 s (bands at 116 k-points) to 31 s (bands at 320 k-points) on 16 vCPUs (AMD EPYC), summing to 1.8 min.", "BoltzTraP2, band interpolation and Boltzmann transport, 3 runs (6 atoms, 3 bands): from 3 s (116 irreducible k-points) to 4 s (852 irreducible k-points) on 4 vCPUs (AMD EPYC), summing to 11 s.", "Together these used 29 vCPU-minutes."]}}